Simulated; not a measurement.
{"formula": "MgSO4·H2O", "space_group": "C2/c", "property": "point defect", "of": {"defect": "interstitial O"}, "method": {"name": "HSE06 supercell at one k-point, with the atoms held where r²SCAN left them after a search in PBEsol, and corrected for its size", "program": "VASP 6.6.1, with our DFT code for the band gap and the permittivities, and pydefect 0.10.1 for the correction"}, "notes": ["Charges from +2 to −2 were calculated, in a supercell of 90 atoms whose images lie 10.3 Å apart. There, at one mean-value k-point, away from Γ, VASP relaxed 17 defect structures with PBEsol, and then, with r²SCAN, the best at each charge that the defect held. A relaxation stops, often at its first step in the second functional, once it is predicted to gain under 4 meV more in the first or 8 meV in the second, and that gain is counted. One that runs out of steps may have up to 50 meV left. The size correction (after Kumagai and Oba) uses a static permittivity of 4.5 to 7.8 by axis.", "Each charge's spin was chosen at a k-point that splits degenerate levels, and in PBEsol unless another came close there, so a higher one may be the true one. Only its likeliest places were calculated, so a lower one may have been missed. Only the nearest neighbours are listed, so longer bonds may be left out.", "The remaining notes are on the crystal's structure and ground state.", "The gap in r²SCAN is typically 20 to 30% too narrow, by our tests."], "caution": "Some of these results are doubtful; see the notes after them.", "values": {"host_band_gap_eV": 7.67, "stable_charges": [2, 1, 0, -1, -2], "transition_levels": [{"charges": "+2/+1", "above_valence_band_eV": 0.71, "below_conduction_band_eV": 6.97}, {"charges": "+1/0", "above_valence_band_eV": 1.2, "below_conduction_band_eV": 6.47}, {"charges": "0/-1", "above_valence_band_eV": 3.89, "below_conduction_band_eV": 3.78}, {"charges": "-1/-2", "above_valence_band_eV": 4.35, "below_conduction_band_eV": 3.32}]}, "structure": {"cell": {"a": 6.783, "b": 7.775, "c": 7.507, "beta": 116.09}, "sites": [["Mg", "4c", 0.25, 0.25, 0], ["H", "8f", 0.0875, 0.0439, 0.7057], ["S", "4e", 0, 0.4113, 0.25], ["O", "4e", 0, 0.8812, 0.25], ["O", "8f", 0.0259, 0.3037, 0.1013], ["O", "8f", 0.1972, 0.477, 0.8466]], "relaxed_in": "r²SCAN", "starting_structure": "a measured one from the Crystallography Open Database"}, "ground_state": {"method": "r²SCAN", "program": "our DFT code", "energy_above_hull_meV_per_atom": 0, "magnetic_order": "none"}, "notes_on_the_results": {"notes": ["VASP then ran HSE06 on five of the defect's structures and on the perfect cell, with the atoms held. Those are the states that were stable in r²SCAN or might become so, and the hybrid hasn't tested any other charge. The valence-band top is the perfect cell's highest level, moved by r²SCAN's step from its k-point to the true top, and the gap of 7.7 eV is HSE06's by our DFT code.", "As the Fermi level rises through the gap, the defect's charge goes from +2 to +1, then 0, then −1, then −2. (+2/+1) lies 0.71 eV above the valence-band top and 6.97 eV below the conduction-band bottom. (+1/0) lies 1.20 eV above the valence-band top and 6.47 eV below the conduction-band bottom. (0/−1) lies 3.89 eV above the valence-band top and 3.78 eV below the conduction-band bottom. (−1/−2) lies 4.35 eV above the valence-band top and 3.32 eV below the conduction-band bottom.", "Counting from the valence-band top, the study from r²SCAN's energies, in the same gap, has (+2/+1) at 0.73 eV; (+1/0) at 1.22 eV; (0/−1) at 3.69 eV; (−1/−2) at 4.33 eV.", "At a charge of −2, it has 1 H at 0.99 Å, and one H atom has moved 1.3 Å towards it. At a charge of −1, with one unpaired electron and 74% of the atoms' spin on one O, it has 1 H at 1.03 Å, and 2 O atoms have moved 0.7 to 0.8 Å away from it. At a charge of 0, it has 1 H at 0.99 Å, and one H atom has moved 0.8 Å away from it. At a charge of +1, with one unpaired electron and 96% of the atoms' spin on two O, it has 1 O at 1.34 Å and 2 H at 1.41 to 1.44 Å, and 2 H atoms have moved 0.9 Å away from it. At a charge of +2, with two unpaired electrons and 96% of the atoms' spin on two O, it has 1 O at 1.23 Å, and 2 H atoms have moved 1.8 to 1.9 Å away from it.", "At a charge of +2, HSE06 leaves a force of 1.4 eV/Å, net of any in the perfect cell, on an atom, so that state might gain up to some tenths of an eV by relaxing.", "In the study in r²SCAN, the last hole at a charge of +2 is bound hardly more deeply, if at all, than one that traps itself in the perfect crystal, which gains 0.91 eV with its self-interaction avoided. So it may belong or pass to the host, and that charge may not be stable. HSE06 often makes so wide a gap too narrow, by a few tenths of an eV or, in the widest, by over 2 eV, so levels may lie further from one edge or both than is given, and one just inside the true gap may be missed."], "on_the_method": {"known_error": "This sort of defect wasn't checked systematically, but donors' levels deeper than 0.1 eV were 0.3 eV from measured ones on average, and anion vacancies' 0.5 eV."}}, "run_times": {"this_property": ["Our DFT code, r²SCAN single point (18 atoms, 63 k-points): 14 s on 4 vCPUs (Intel Xeon).", "Our DFT code, HSE06 single point (18 atoms, 30 k-points): 28 s on 16 vCPUs (Intel Xeon).", "Our DFT code, r²SCAN single point with band energies (18 atoms, 135 k-points, bands at 4 k-points): 21 s on 4 vCPUs (Intel Xeon).", "Our DFT code, r²SCAN DFPT Γ-point phonons, permittivity and Born charges with their ground state (18 atoms, 63 k-points, further k-points of its own for the field's response): 24 s on 16 vCPUs (AMD EPYC).", "pydefect, finite-size charge corrections, 20 runs: 1 to 4 s each on 4 vCPUs, summing to 44 s.", "Its runs, timed or not, include those on the perfect crystal, and the semilocal search for the defect's structures."]}}